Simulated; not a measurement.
{"formula": "YGa3Br6", "space_group": "P2_1/c", "property": "orbital make-up of the electronic states", "method": {"name": "r²SCAN+rVV10, with Löwdin's projections of the states", "program": "our DFT code", "known_error": "In our tests on 61 crystals, our DFT code and VASP agreed within 0.05 eV on a centre and 1 point on a share nine times in ten, but another choice of orbitals often changes a share by 10 to 60% of itself, and typically moves a centre by 0.1 eV, or by 0.3 for an early metal's d and 0.7 for a metal's p."}, "notes": ["Our DFT code projects the states on free atoms' orbitals, made orthogonal by Löwdin's method, and our own script averages over energy, so counts and shares are approximate.", "A shell's centre is the mean energy of the middle 80% of its filled states, over all its element's atoms, and its marks are the means around their 10% and 90% points. Its count includes its share of the bonds, so a formally empty shell has one too.", "Energies are from the valence-band top, and states are counted down to −17 eV. A shell may have gaps between its marks, so its centre is a mean and needn't be a level. Weight in a distant band can pull a mark far out, and the centre too.", "The shares of the highest filled and the lowest empty state are means over any states that are degenerate with them. Those within 0.3 eV can differ, since a flatter band nearby can outweigh that state.", "The rest of the states lies in shells that aren't named, such as most elements' outer s, or in no orbital, as between the atoms. Most metals' empty p shells aren't projected on, so their neighbours' counts and shares take in part of that weight.", "The d shell of Y is wide enough to take in part of the neighbours' states, so its weight in the filled states can be too high.", "These states are calculated without spin–orbit coupling, which would split Br 4p.", "The remaining notes are on the crystal's structure and ground state.", "The gap of a halide in r²SCAN+rVV10 is typically 25 to 35% too narrow, by our tests."], "structure": {"cell": {"a": 7.172, "b": 8.121, "c": 12.397, "beta": 121.37}, "sites": [["Y", "2a", 0, 0, 0], ["Ga", "2d", 0.5, 0, 0.5], ["Ga", "4e", 0.2973, 0.0848, 0.7635], ["Br", "4e", 0.0792, 0.0569, 0.2429], ["Br", "4e", 0.219, 0.6995, 0.0738], ["Br", "4e", 0.3844, 0.1634, 0.0579]], "relaxed_in": "r²SCAN+rVV10", "starting_structure": "a calculated one from the Alexandria database"}, "values": {"filled_shells": {"Y 4d": {"electrons_per_atom": 1.7, "centre_eV": null, "lower_mark_eV": null, "upper_mark_eV": -1.2}, "Ga 4s": {"electrons_per_atom": 1.9, "centre_eV": -2.99, "lower_mark_eV": -5.1, "upper_mark_eV": -0.3}, "Ga 4p": {"electrons_per_atom": 0.9, "centre_eV": null, "lower_mark_eV": null, "upper_mark_eV": -1.5}, "Br 4p": {"electrons_per_atom": 5.3, "centre_eV": -2.34, "lower_mark_eV": -3.9, "upper_mark_eV": -1.0}}, "shares_within_0.3_eV_of_the_valence_band_top_percent": {"Br 4p": 53, "Ga 4s": 39, "Ga 4p": 3, "Y 4d": 3, "the rest": 2}, "shares_within_0.3_eV_of_the_conduction_band_bottom_percent": {"Ga 4p": 52, "Y 4d": 33, "Br 4p": 5, "Ga 4s": 1, "the rest": 9}, "shares_of_the_highest_filled_state_percent": {"Br 4p": 57, "Ga 4s": 39, "Ga 4p": 3, "the rest": 2}, "shares_of_the_lowest_empty_state_percent": {"Y 4d": 46, "Ga 4p": 42, "Br 4p": 3, "Ga 4s": 1, "the rest": 8}}, "ground_state": {"method": "r²SCAN+rVV10", "program": "our DFT code", "energy_above_hull_meV_per_atom": 90, "magnetic_order": "none"}, "notes_on_the_results": {"notes": ["Part of Y 4d lies far down, among the s bands, which pull its lower mark down to −13.5 eV, and can pull its centre too, which comes out at −3.77 eV, so neither is given as a value.", "Part of Ga 4p lies far down, among the s bands, which pull its lower mark down to −14.6 eV, and can pull its centre too, which comes out at −4.43 eV, so neither is given as a value."]}, "run_times": {"this_property": ["Our DFT code, r²SCAN+rVV10 single point with density of states (20 atoms, 36 k-points, 336-point k-mesh for the density of states): 31 s on 16 vCPUs (AMD EPYC)."]}}